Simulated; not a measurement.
{"formula": "Ti6O", "space_group": "P-31m", "property": "surface energy and work function", "of": {"face": "(0 0 0 1)", "termination": "half a plane of O, with 3 Ti at 1.23 Å beneath it as cut"}, "method": {"name": "r²SCAN on a slab", "program": "dft", "known_error": "In our r²SCAN tests, work functions were 0.2 eV too low on average and up to 0.7 (37 faces of 16 crystals), and five elements' mean surface energies within 21% of measurement; compounds' are untested."}, "notes": ["The surface stress is rough: in our test on one face of a metal, it went from 0.8 to 1.9 N/m with the mesh and the thickness.", "The cut leaves half of one plane on each side, and a face that ends in a whole plane can have very different values.", "The cut breaks 39.9 Ti–Ti (2.98 to 3.01 Å) and 13.3 Ti–O (2.09 Å) bonds per nm², for the two new faces together.", "The slab is bare and stoichiometric. A learned potential (PET-OMat) chose its cut and starting positions, from which r²SCAN relaxed it. A reconstruction may have been missed, and no other thickness was tried.", "The remaining notes are on the crystal's structure and ground state.", "A real form can lie above another if it is made at high pressure or temperature. DFT can also misrank two forms, as r²SCAN puts rutile above anatase, and hcp Co above bcc."], "structure": {"cell": {"a": 5.104, "c": 4.724}, "sites": [["Ti", "6k", 0.3305, 0, 0.2604], ["O", "1a", 0, 0, 0]], "relaxed_in": "r²SCAN", "starting_structure": "a calculated one from the Materials Project", "slab": {"atoms": 42, "thickness_A": 14.2, "surface_cell": {"a": 5.1, "b": 8.84, "gamma": 90.0}}}, "values": {"surface_energy_J_per_m2": 2.08, "work_function_eV": 4.3, "tensile_surface_stress_averaged_over_directions_N_per_m": 0.7, "outer_atoms_move_out_from_slab_middle_A": {"O": -0.26}}, "ground_state": {"method": "r²SCAN", "program": "dft", "energy_above_hull_meV_per_atom": 12, "magnetic_order": "none"}, "notes_on_the_results": {"notes": ["Another cut of this face gives 2.1 J/m², as the mean of its two sides.", "The remaining notes are on the crystal's structure and ground state.", "The crystal lies 12 meV per atom above another structure of this formula, a measured one (COD 1529015) in space group P-31c."]}, "run_times": {"this_property": ["The learned potential PET-OMat, first guess at the structure, which DFT may not use (7 atoms): 8 s on 4 vCPUs (AMD EPYC).", "The learned potential PET-OMat, screening and relaxations of candidate slabs, 3 runs (at most 112 atoms): from 34 s (1 face) to 3.6 min (13 faces) on 16 vCPUs (AMD EPYC), summing to 5.2 min.", "r²SCAN relaxation in a fixed cell, 4 runs (cell with vacuum): from 20 s (21 atoms, 64 k-points, 4 steps) to 68 s (42 atoms, 40 k-points, 6 steps) on 16 vCPUs (AMD EPYC), summing to 3.0 min.", "r²SCAN single point, 5 runs: from 27 s (21 atoms, 121 k-points, cell with vacuum) to 62 s (42 atoms, 77 k-points, cell with vacuum) on 16 vCPUs (AMD EPYC), summing to 3.5 min.", "r²SCAN single point, 3 runs (7 atoms): from 22 s (1,694 k-points) to 91 s (1,980 k-points) on 4 vCPUs (AMD EPYC), summing to 2.7 min.", "Together these used 3.3 vCPU-hours.", "These runs were for 4 cuts of its faces together."]}}